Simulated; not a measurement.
{"formula": "Ta5Si3", "space_group": "I4/mcm", "property": "relaxed structure and ground state", "method": {"name": "vdW-DF-cx", "program": "VASP 6.6.1", "in_general": "The crystal is relaxed with density functional theory in VASP, a plane-wave PAW code, using vdW-DF-cx, a nonlocal van der Waals functional, with spin. DFT starts from a learned potential's guess (PET-MAD or PET-OMat) where that lies near the starting structure, and from the starting structure too where the guess goes far. A few collinear magnetic orders are tried wherever a moment survives, and the relaxation keeps the starting symmetry unless such an order lowers it. All this is at 0 K, for perfectly ordered crystals, without zero-point energy, spin–orbit coupling or a Hubbard U. VASP gives the energies, forces and stresses, and our own optimiser moves the atoms and the cell, with the stress corrected for the finite cutoff."}, "values": {"volume_Å3_per_atom": 15.7, "density_g_per_cm3": 13.07, "formation_energy_eV_per_atom": -0.631, "band_gap_eV": 0.0, "magnetic_order": "none"}, "structure": {"cell": {"a": 6.515, "c": 11.839}, "sites": [["Ta", "4c", 0, 0, 0], ["Ta", "16l", 0.1644, 0.6644, 0.1507], ["Si", "4a", 0, 0, 0.25], ["Si", "8h", 0.3696, 0.8696, 0]], "relaxed_in": "vdW-DF-cx", "starting_structure": "a measured one from the Crystallography Open Database", "before_relaxation": {"space_group": "I4/mcm", "cell": {"a": 6.517, "c": 11.873}, "sites": [["Ta", "4c", 0, 0, 0], ["Ta", "16l", 0.166, 0.666, 0.15], ["Si", "4a", 0, 0, 0.25], ["Si", "8h", 0.375, 0.875, 0]]}}, "measured": ["Measured at an unlisted temperature: a = 6.517 Å and c = 11.873 Å (Planseeberichte für Pulvermetallurgie 9, 54, 1961; COD 1528331). The relaxed volume is 0.3% smaller. In the measured cell, the relaxed fractional coordinates put every atom within 0.05 Å of its measured place. One Si atom's nearest Si in the measured crystal lies at 2.30 Å, and in the relaxed one those two lie 2.40 Å apart. Either the calculation or the measurement may be at fault, since published coordinates are often much less sure than the cell."], "notes_on_the_results": {"notes": ["Relaxed Ta₅Si₃: space group I4/mcm, 16 atoms in the primitive cell, 15.70 Å³ per atom, 13.07 g/cm³", "Neighbours: Ta1 has 6 Si (4 at 2.55 and 2 at 2.96 Å) and 8 Ta at 3.02 Å. Ta2 has 5 Si (1 at 2.60, 2 at 2.63 and 2 at 2.70 Å) and 10 Ta at 2.83 to 3.44 Å. Si1 has 10 Ta (8 at 2.70 and 2 at 2.96 Å). Si2 has 1 Si at 2.40 Å and 8 Ta (2 at 2.55, 2 at 2.60 and 4 at 2.63 Å).", "Formation energy: −0.631 eV per atom, from bcc Ta (space group Im-3m) and Si (space group Fd-3m).", "Magnetism: no moments. No lower state came from starting with parallel spins.", "Band gap (vdW-DF-cx): none, so it is a metal. The density of states at the Fermi level, averaged over about 0.1 eV, is 0.36 per eV per atom."]}, "run_times": {"this_calculation": ["VASP, vdW-DF-cx single point, 4 runs (16 atoms): from 43 s (5×5×5 k-mesh, light settings) to 93 s (5×5×5 k-mesh, spin-polarised, light settings) on 32 vCPUs, summing to 4.5 min.", "The learned potential PET-OMat, finite-difference Hessian to precondition DFT's relaxation, 2 runs (16 atoms): 8 s each on 4 vCPUs (Intel Xeon).", "VASP, vdW-DF-cx relaxation, 2 runs (16 atoms, 3 steps): 2.1 min (75 k-points) and 7.4 min (200 k-points) on 32 vCPUs (AMD EPYC).", "VASP, vdW-DF-cx single point with band energies (16 atoms, 200 k-points, bands at 61 k-points): 2.0 min on 32 vCPUs (AMD EPYC).", "Together these used 8.6 vCPU-hours."]}}